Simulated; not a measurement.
{"property": "XPS core-level shifts at a defect", "host": "zinc-blende BAs", "formula": "BAs", "space_group": "F-43m", "defect": "Si on a site of B next to Si on a site of B", "symbol": "Si_B–Si_B(0)", "charge": 0, "series": ["Core-level shifts of Si in zinc-blende BAs", "Core-level shifts of the host's atoms around a guest on a site of B next to Si on a site of B in zinc-blende BAs"], "method": "Every value is calculated by DFT, and not measured, in the plane-wave PAW program VASP 6.6.1. The cell has 216 sites, on a lattice from r²SCAN in our DFT code, with one mean-value k-point, a cutoff of 320 eV and the PAW files As_GW, B_GW and Si_GW. The start is the lowest state of this charge in an earlier search of many sites, shapes and spins, in r²SCAN and HSE06. Its relaxation is in the meta-GGA r²SCAN, as a closed shell. That state's bonds, charges and core levels are used to choose at most three atoms, within 5.5 Å of the defect. On that structure, r²SCAN, the screened hybrid HSE06 and the GGA PBEsol give each one's binding energy as the difference of two total energies (ΔSCF), without and with a whole core hole. Its electron leaves the cell, the valence electrons relax, and the atoms and the other core electrons are held. The hole has no spin, and there is no spin–orbit coupling. Such an energy holds a constant of the PAW file, so only its shift is given, from a reference in the same supercell. Our own code aligns each cell with the perfect one by its far atoms' core levels, and takes out the potential of a charged defect's images, as Kumagai and Oba's point charges (Phys. Rev. B 89, 195205) in the crystal's calculated static permittivity. The warm-ups start from neutral atoms' density, which in a charged cell draws a harmless warning from VASP's mixer (BRMIX).", "definitions": "A positive shift is to a higher binding energy. It's that between two peaks of one sample, with one Fermi level, in the limit of few defects. A defect that moves the Fermi level also moves all the peaks together, which isn't counted. A charged defect's own potential is counted, with no screening by free carriers or by a nearby defect of the other sign. The initial-state part is from the Kohn–Sham core level in the ground state, and the screening part is the rest, which is negative where the electrons screen the hole better than at the reference. The final state is the one that an SCF with a closed shell reached, and there are no satellites, widths or intensities. Few atoms lie beside a dilute defect, so a shift doesn't show that its peak could be seen. A small v is a vacancy.", "lab_check": "This method missed its lab check, whose mark was a mean miss of 25%. On 36 shifts of a host's atom with one or two known bonds changed, r²SCAN's mean miss was 0.63 eV, or 56% of the measured shifts' mean size (59% in HSE06 and 52% in PBEsol). Of the 34 that were measured at 0.3 eV or more, it gave 33 the right sign and 1 almost no shift, but it gave the smaller shift of Si–H in silicon the wrong sign. All are lines of O, C, Si, Ge or As, so no metal's line was checked, and none was measured at a lone defect in a bulk crystal. They are of the same bond at a surface, at an interface or in a film, where its strain, screening and charge differ. Our shift was too large in 13 of the 14 where our defect was charged (mostly O–H), and too small in 15 of the 22 where it was neutral. On 6 shifts between two forms of a guest, mostly in heavily doped or implanted samples, r²SCAN's mean miss was 2.55 eV (89%), with every sign right. Most of that miss is from two shifts in SiO₂ between forms of opposite charge, which it made about 2.5 times too large.", "known_error": "In our tests in r²SCAN, a cell about twice as large moved 35 shifts at 16 charged defects by a mean 0.02 eV (1.5% of their mean size) and at most 0.08, and 12 shifts at 6 neutral ones by a mean 0.04 eV (6%) and at most 0.15, at a deep defect in silicon. A cutoff of 600 eV with harder PAW files for the light elements moved 20 shifts by a mean 0.01 eV (0.7%). Like atoms' core levels in the perfect cells differ by up to 0.04 eV, and mostly by under 0.01, so a shift of under 0.1 eV means little. Searching 61 defects again, with three times the random moves, found a lower state at 7 of their 183 stable charges (4%).", "notes": ["With one k-point, atoms that should be alike beside a deep defect in silicon can differ in their places and shifts, and the most shifted of them is the one given. This host has shown the same error.", "In our tests on a few gas molecules, the frozen core of this PAW file for Si made Si 2p shifts about 10% larger than all-electron ΔSCF's in PySCF with bonds to F or Cl, and about 20% with bonds to O.", "This PAW file for As freezes the shallow 3d shell that holds the hole, which can put its shifts off, above all beside O or F. "], "lines": [{"line": "Si 2p", "atom": "Si1", "which": "the defect's own Si", "neighbours_in_r²SCAN": "4 As at 2.28 to 2.49 Å and 1 Si at 2.53 Å", "against": "the line of Si_B(+1) in the same crystal", "shift_eV": {"r²SCAN": -1.09, "HSE06": -1.1, "PBEsol": -1.01}, "agreement_between_methods": "The three methods agree on the sign. They span 0.09 eV, or 8% of their mean size.", "parts_in_r²SCAN_eV": {"initial_state": -0.94, "screening": -0.15}, "alignment_and_images_included_in_r²SCAN_eV": -0.25, "reference_sites_in_r²SCAN": [{"neighbours": "4 As at 2.28 Å"}]}, {"line": "As 3d", "atom": "As3", "which": "the As whose bonds the defect changes most, or one of several such, which is on or near a site of its own, 2.3 Å from the nearest part of the defect", "neighbours_in_r²SCAN": "2 B at 1.99 Å and 2 Si at 2.27 to 2.28 Å", "against": "the line of As in the perfect crystal", "shift_eV": {"r²SCAN": -0.57, "HSE06": -0.61, "PBEsol": -0.49}, "agreement_between_methods": "The three methods agree on the sign. They span 0.12 eV, or 22% of their mean size.", "parts_in_r²SCAN_eV": {"initial_state": -0.29, "screening": -0.28}, "alignment_and_images_included_in_r²SCAN_eV": 0.09, "reference_sites_in_r²SCAN": [{"neighbours": "4 B at 2.07 Å"}]}], "structure_in_r²SCAN": {"shape": "One Si lies 0.44 Å from a 4-fold site of B, with 4 As at 2.28 to 2.49 Å and 1 Si at 2.53 Å. One Si lies 0.45 Å from a 4-fold site of B, with 4 As at 2.27 to 2.51 Å and 1 Si at 2.53 Å. Those two atoms are 2.53 Å apart.", "largest_force_eV_per_Å": 0.02, "triplet_above_the_closed_shell_at_this_structure_and_k_point_eV": 0.83, "nearest_and_most_shifted_atoms": {"columns": "atom, x, y and z (Å from the defect's middle), and initial-state shift (eV; As 3d, B 1s and Si 2p) from its own site in the perfect crystal, or for one of the defect's own atoms from its reference", "rows": ["Si1 -0.894 -0.894 -0.003 -0.94", "Si2 0.894 0.894 0.003 -0.91", "As3 0.005 0.007 1.891 -0.29", "As4 2.528 -0.141 -1.193 +0.03", "As5 -0.141 2.528 -1.193 +0.04", "As6 0.144 -2.530 -1.201 +0.00", "As7 -2.530 0.143 -1.202 +0.00", "As8 -2.389 -2.389 1.320 -0.36", "As9 2.400 2.399 1.328 -0.43", "B10 -1.266 1.270 -2.371 +0.00", "B11 1.270 -1.266 -2.372 +0.01", "B12 1.241 -3.634 0.132 +0.11", "B13 -3.633 1.242 0.132 +0.10", "B14 3.641 -1.234 0.136 +0.11", "B15 -1.236 3.640 0.136 +0.10", "B16 1.284 -1.269 2.726 +0.07", "B17 1.199 3.630 -2.293 +0.11", "B18 3.631 1.200 -2.294 +0.11", "As19 0.002 0.003 -3.458 +0.11", "As20 2.399 -2.393 1.341 +0.11", "As21 -2.394 2.399 1.343 +0.11"]}, "references": {"Si_B(+1)": "One Si lies on a 4-fold site of B, with 4 As at 2.28 Å."}, "primitive_cell_Å": ["2.3922 -2.3922 0.0000", "-2.3922 0.0000 -2.3922", "2.3922 2.3922 0.0000"], "supercell_matrix": [[-3, 0, 3], [-3, 0, -3], [-3, -6, -3]], "nearest_image_Å": 14.4}, "run_times": ["r²SCAN relaxation in VASP, with core levels and a triplet's single point, 2 runs (216 atoms): 427 to 445 s each on 16 vCPUs (AMD EPYC).", "r²SCAN relaxation of the perfect cell in VASP, with core levels (216 atoms): 388 s on 16 vCPUs (AMD EPYC).", "r²SCAN single point in VASP, and its Bader charges in critic2 (216 atoms): 219 s on 16 vCPUs (Intel Xeon).", "r²SCAN single points without a core hole and with each, in VASP, from a semilocal warm-up, 3 runs (216 atoms): 349 to 522 s each on 16 vCPUs (AMD EPYC, Intel Xeon).", "HSE06 single point without a core hole, in VASP, from a semilocal warm-up, 3 runs (216 atoms): 723 to 763 s each on 16 vCPUs (AMD EPYC, Intel Xeon).", "HSE06 single point with a core hole, in VASP, from a semilocal warm-up, 4 runs (216 atoms): 546 to 1,230 s each on 16 vCPUs (AMD EPYC, Intel Xeon).", "PBEsol single points without a core hole and with each, in VASP, from a semilocal warm-up, 3 runs (216 atoms): 158 to 399 s each on 16 vCPUs (AMD EPYC, Intel Xeon).", "PBEsol single point without a core hole, in VASP, from a semilocal warm-up (216 atoms): 89 s on 16 vCPUs (AMD EPYC)."]}